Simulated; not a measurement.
{"formula": "ZrInBi", "space_group": "I4/mmm", "property": "optical response and colour of a metal", "method": {"name": "r²SCAN+rVV10", "program": "dft", "known_error": "In our tests on 21 metals, its reflectance near 633 nm missed the measured one by 4 percentage points in the median, but by 19 to 28 in copper, TiN and AuAl₂, and in an earlier test by 38 in VN."}, "notes": ["The spectrum is that of independent particles, without local fields or spin–orbit coupling. The free electrons' damping isn't calculated, but taken as 0.1 eV. The transitions between bands are smeared by 0.1 eV, and their lifetimes, which would smooth peaks and dips, are left out.", "A reflectance is a flat surface's at normal incidence, and the colour is that of its mirror reflection in daylight. They and ε are means over polarisations. The film is free-standing and has that mean ε, and the sunlight is AM1.5G. The sphere is far smaller than the wavelength, and a value for a range is a mean over photon energy. The dip is the lowest clear local minimum from 390 to 750 nm, and its place is only rough.", "The lowest plasmon is taken as the first energy at which ε₁ rises through zero with an ε₂ under 2, or under 5 if that zero is sharp. The strongest peak of energy loss can lie far higher. Over 8 eV ε₁ often grazes zero, so the plasmon can be many eV wide, and another zero could have counted. Its energy hasn't been tested against measurement."], "values": {"unscreened_plasma_energy_of_free_electrons_eV": 3.42, "least_unscreened_plasma_energy_over_polarisations_eV": 2.33, "polarisation_of_plasmon_and_onset": "across c", "lowest_plasmon_eV": 14.74, "interband_onset_eV": null, "reflectance_percent": {"450 nm": 51, "550 nm": 54, "633 nm": 52, "650 nm": 52}, "permittivity_at_633_nm": {"ε1": 4.8, "ε2": 21}, "dip_in_reflectance": {"wavelength_nm": 460, "reflectance_percent": 51}, "interband_ε2": {"0.5 eV": 72, "0.75 eV": 43, "1 eV": 34, "1.25 eV": 26, "1.5 eV": 22, "2 eV": 21, "3 eV": 19, "5 eV": 8.9}, "colour_CIELAB": {"L*": 78, "a*": -2, "b*": 2, "C*": 3}, "sunlight_absorbed_by_an_opaque_piece_percent": 43, "daylight_through_a_10_nm_film_percent": 20, "width_of_hyperbolic_range_eV": 0.0, "absorption_of_a_small_sphere_in_water_um2_per_um3": {"400 to 700 nm": 12, "700 to 1350 nm": 4.9}, "mean_interband_ε2_from_800_to_2500_nm": 36}, "structure": {"cell": {"a": 4.604, "c": 14.459}, "sites": [["Zr", "4c", 0, 0.5, 0], ["In", "4e", 0, 0, 0.1418], ["Bi", "4e", 0, 0, 0.3488]], "relaxed_in": "r²SCAN+rVV10", "starting_structure": "a calculated one from the Alexandria database"}, "ground_state": {"method": "r²SCAN+rVV10", "program": "dft", "energy_above_hull_meV_per_atom": 94, "magnetic_order": "none"}, "notes_on_the_results": {"notes": ["The free electrons' plasma energy is 3.42 eV (3.9 across c and 2.3 along c). The plasmon is given for light polarised across c, where the crystal conducts best. That polarisation's ε₁ first rises through zero at 1.82 eV, but with an ε₂ of 20 that is too damped to count as a plasmon. The lowest zero that is sharp, or has little loss, is the plasmon at 14.74 eV.", "For light polarised across c, the ε₂ of the transitions between bands is already over 1 at 0.3 eV, the lowest energy that is looked at, so no onset is given. A clear window, in which it stays under 1 just above the plasmon, is looked for only where the plasmon lies under 5 eV.", "At 633 nm, depending on the polarisation, it reflects 53% across c and 50% along c, a contrast of 2 points by the unrounded values.", "The absorption of a small sphere of it in water has no strong, clear peak between 0.5 and 5 eV, but rises to 56 μm² per μm³ by 5 eV. The sphere's plasmon needs ε₁ near −3.5 and a small ε₂.", "From 0.32 eV to 1.81 eV, ε₁ is negative for one polarisation and positive for another, and that is the widest of several such stretches. But to count as hyperbolic it has to be larger in size than ε₂ in both, and no such range is 0.05 eV wide. Within that stretch it comes nearest at 0.49 eV, where ε is −70 + 109i across c and 21 + 34i along c."]}, "run_times": {"this_property": ["r²SCAN+rVV10 single point with independent-particle optics (6 atoms, 400 k-points, 200-point k-mesh for the optics, 94 bands, k·p interpolation between the k-points): 61 s on 4 vCPUs (Intel Xeon)."]}}